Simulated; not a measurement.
{"title": "Dissociative adsorption, on bare Rh(111): N₂H₄ dissociates at its N–N bond", "sort": "dissociative adsorption", "process": "Steps of this sort occur in chemical vapour and atomic layer deposition. These molecules and this surface are one of many combinations that were calculated for comparison, and need not be a working process.", "equation": "N₂H₄ → NH₂* + NH₂*", "notation": "A star marks what is bound to the surface.", "surface": "bare Rh(111)", "molecules": ["N₂H₄, hydrazine"], "series": [{"series": "on several surfaces: N₂H₄ dissociates at its N–N bond", "what_changes": "the surface", "here": "bare Rh(111)"}], "method": {"slab": "The slab was cut from the bulk crystal, with 4 atomic layers. The lowest 2 are held at the bulk's places. The cell has r²SCAN+rVV10's own lattice constants. For this record DFT relaxed all but the 32 held atoms of the slab's 64 (Rh₆₄), in a periodic cell of 10.71 by 10.71 Å at 120° (0.99 nm²) that is 22.5 Å high.", "dft": "Plane-wave PAW DFT in our DFT code, with a cutoff of 510 eV (around which the plane waves fade out), a 3×3 mesh of k-points centred on Γ, Gaussian smearing of 0.2 eV and a dipole correction. Each gas is one molecule in a box, at the same cutoff. Structures were converged on r²SCAN+rVV10's own forces, to 0.03 eV/Å unless a doubt says otherwise, by our optimiser, in which a learned potential only chooses the next point. Each energy is then a single point with a search for lower electronic states, magnetic ones included. That search keeps the metal's magnetic order. The values in rev-vdW-DF2 and RPBE are such single points on r²SCAN+rVV10's structures, and not those methods' own minima or saddles. RPBE has no dispersion term, so can put a state that dispersion binds, as it does a large adsorbed molecule, far too high.", "search": "Paths were searched with the potential PET-MAD (PET-MAD-S 1.6, learned from r²SCAN without spin), with D3(BJ) added. From 2 choices of reacting atoms it relaxed 210 poses with the bonds half made, tried to climb from 22 of them to saddles, and drove the bonds from 20 other starts, and found 21 paths, repeats included. The choices were of these sorts: over one Rh atom; with the molecule's N brought to a Rh atom bonded to nine Rh, and its N to a Rh atom bonded to nine Rh. A second learned potential made 134 further searches for saddles and relaxed 200 poses of the adsorbed gas. The path that is given began as the second potential's proposal. 5 of the lowest paths were then tried in DFT. The record gives one that runs downhill from the gas if there is one, and otherwise the lowest, preferring those without side reactions. Each saddle has a negative curvature in DFT, and was followed down on both sides. A lower path, or another reaction altogether, may exist. Any barrier between the gas and the path's start wasn't searched for in DFT.", "zero_point_terms": "They are harmonic, from the vibrations of 8 atoms at and around the reacting bonds, with all the others held. Each is for r²SCAN+rVV10's own states, and needn't suit a method whose value is between others.", "warnings": "The optimiser's points go through the program's interface for dynamics, which can warn of a trajectory's energy whenever the search jumps to an unrelated structure. A real change of electronic state at a given structure shows against its single point, and is then listed as a doubt."}, "known_errors": ["This sort of step missed our check against measurements. Against 10 barriers from the gas to the dissociation of H₂, CH₄ and NH₃ on elemental metals, derived from experiments, r²SCAN+rVV10 was off by 0.34 eV on average (55% of their mean size), and too low in 9. Of 24 differences over 0.3 eV between those cases, r²SCAN+rVV10 had the right sign in 24, and was off by 0.26 eV (35%) on average. Most of the references are for a rigid face, where ours relaxes. That of H₂ on Ru is on the way in from the gas, where ours is a later saddle. No precursor was checked.", "In 97 random steps of this kind, searched with one potential, a second search with twice the tries found a path more than 0.1 eV lower, or one with no barrier, in 16, where barriers averaged 0.9 eV. Three slower ones hadn't ended, and neither search can find a mechanism that wasn't among its routes.", "On our structures, mostly of non-metals, VASP's single points repeated 133 of r²SCAN+rVV10's barriers to 0.008 eV on average (1% of their mean size), and 159 reaction energies to 0.012 eV (1%). A finer k-mesh moved such values by under 0.01 eV on average (under 1%), and by 0.17 eV at most.", "Energies are electronic ones, extrapolated to no smearing, with no zero-point, thermal or entropy terms and no spin–orbit coupling. They hold for this slab and coverage, and the slab's size wasn't varied for this case."], "doubts": ["Some of these results are doubtful; see the notes after them."], "reacting_bonds": {"site_and_mechanism": "with the molecule's N brought to a Rh atom bonded to nine Rh, and its N to a Rh atom bonded to nine Rh", "bonds_to_break": ["N65–N66"], "pairs_that_the_search_drew_together": ["N65–Rh55", "N66–Rh56"]}, "outcome": "One saddle was found on the path.", "values": [{"quantity": "barrier", "definition": "The energy of the saddle less that of the path's start.", "eV": {"r²SCAN+rVV10": 0.49, "rev-vdW-DF2": 0.39, "RPBE": 0.34}, "agreement": "The slab's 2 methods with dispersion span 0.10 eV, or 20% of r²SCAN+rVV10's value.", "zero_point_term_to_add_eV": {"r²SCAN+rVV10": -0.13}}, {"quantity": "saddle's energy from the gas", "definition": "The energy of the saddle less that of the reactants apart. It's negative where the saddle lies below the gas's level.", "eV": {"r²SCAN+rVV10": -1.23, "rev-vdW-DF2": -1.16, "RPBE": -0.24}, "agreement": "The slab's 2 methods with dispersion agree on the sign, and span 0.07 eV, or 6% of r²SCAN+rVV10's value. RPBE, without dispersion, has the same sign as r²SCAN+rVV10.", "zero_point_term_to_add_eV": {"r²SCAN+rVV10": -0.05}}, {"quantity": "reverse barrier", "definition": "The energy of the saddle less that of the path's end.", "eV": {"r²SCAN+rVV10": 1.87, "rev-vdW-DF2": 1.65, "RPBE": 1.54}, "agreement": "The slab's 2 methods with dispersion span 0.22 eV, or 12% of r²SCAN+rVV10's value.", "zero_point_term_to_add_eV": {"r²SCAN+rVV10": -0.03}}, {"quantity": "adsorption energy", "definition": "The energy of the path's start less that of the reactants apart. It's negative where the gas binds, before it reacts. Only places near the reacting sites were searched.", "eV": {"r²SCAN+rVV10": -1.72, "rev-vdW-DF2": -1.55, "RPBE": -0.57}, "agreement": "The slab's 2 methods with dispersion agree on the sign, and span 0.17 eV, or 10% of r²SCAN+rVV10's value. RPBE, without dispersion, has the same sign as r²SCAN+rVV10.", "zero_point_term_to_add_eV": {"r²SCAN+rVV10": 0.08}}, {"quantity": "reaction energy", "definition": "The energy of the path's end less that of the reactants apart. It's negative where the step releases energy. The product is the minimum in which this path ends, and may not be the lowest.", "eV": {"r²SCAN+rVV10": -3.1, "rev-vdW-DF2": -2.81, "RPBE": -1.78}, "agreement": "The slab's 2 methods with dispersion agree on the sign, and span 0.29 eV, or 9% of r²SCAN+rVV10's value. RPBE, without dispersion, has the same sign as r²SCAN+rVV10.", "zero_point_term_to_add_eV": {"r²SCAN+rVV10": -0.02}}], "rate_constants": {"about": "log₁₀ of rates in s⁻¹ over one saddle at one site, by harmonic transition-state theory. Each takes its method's energies, and r²SCAN+rVV10's quantum vibrations of the atoms that the zero-point terms cover, with those under 50 cm⁻¹ raised to that. The spread is that of the methods with dispersion. It isn't the whole error, since tunnelling, other paths, anharmonic motion and the other atoms' entropy are left out. None is given where a barrier is too low for the theory, or from a molecule that the method binds by under 3kT. They haven't been checked against measurements, and aren't rates of growth or etching.", "tables": [{"of": "From the path's start over the saddle. The molecule can desorb instead, so this doesn't rank gases by how readily they react.", "rates": [{"celsius": 100, "log10_per_second": {"r²SCAN+rVV10": 7.6, "rev-vdW-DF2": 9.0, "RPBE": 9.7}, "spread_in_decades": 1.4}, {"celsius": 200, "log10_per_second": {"r²SCAN+rVV10": 8.7, "rev-vdW-DF2": 9.8, "RPBE": 10.4}, "spread_in_decades": 1.1}, {"celsius": 300, "log10_per_second": {"r²SCAN+rVV10": 9.5, "rev-vdW-DF2": 10.4, "RPBE": 10.8}, "spread_in_decades": 0.9}, {"celsius": 400, "log10_per_second": {"r²SCAN+rVV10": 10.0, "rev-vdW-DF2": 10.8, "RPBE": 11.2}, "spread_in_decades": 0.8}]}, {"of": "Backwards from the path's end over the saddle.", "rates": [{"celsius": 100, "log10_per_second": {"r²SCAN+rVV10": -11.8, "rev-vdW-DF2": -8.8, "RPBE": -7.3}, "spread_in_decades": 3.0}, {"celsius": 200, "log10_per_second": {"r²SCAN+rVV10": -6.5, "rev-vdW-DF2": -4.1, "RPBE": -2.9}, "spread_in_decades": 2.4}, {"celsius": 300, "log10_per_second": {"r²SCAN+rVV10": -3.0, "rev-vdW-DF2": -1.0, "RPBE": -0.1}, "spread_in_decades": 2.0}, {"celsius": 400, "log10_per_second": {"r²SCAN+rVV10": -0.6, "rev-vdW-DF2": 1.1, "RPBE": 1.9}, "spread_in_decades": 1.7}]}]}, "notes": ["A separate search over sites and conformers found no product of this equation alone that lies more than 0.05 eV below this path's.", "In rev-vdW-DF2 the atoms' moments differ much from r²SCAN+rVV10's in the surface before the step, the path's start, the saddle and the path's end.", "In RPBE the atoms' moments differ much from r²SCAN+rVV10's in the surface before the step, the path's start, the saddle and the path's end."], "states": {"about": "All of these are r²SCAN+rVV10's, unless a key names another method. An atom's number is its place in the cell, and a bonded neighbour is any atom within about 1.3 times the sum of the covalent radii, which at a saddle can be a mere contact. Energies count from the surface before the step, with any arriving gas far away. An imaginary wavenumber is from DFT's curvature along a direction that the optimiser's model gave, so its size is a lower limit. Stiff vibrations are the harmonic ones above 1300 cm⁻¹, of the atoms around the reacting bonds alone. Atoms' moments are Hirshfeld's. Where a molecule has no bound empty level, its LUMO is a state of its box. A d band's centre is taken from 10 eV below the Fermi level to 5 eV above. The dipole is the whole cell's, and is positive where its positive end is on top.", "in_order": [{"state": "the surface before the step", "is": "a minimum", "bonded_neighbours_Å": {"Rh55": "9 Rh at 2.66 to 2.68", "Rh56": "9 Rh at 2.66 to 2.68"}, "bader_charges_e": {"Rh55": -0.05, "Rh56": -0.05}, "moments_muB": {"cell": 0.5, "Rh55": -0.46, "Rh56": -0.46}, "work_function_eV": 5.22, "d_band_centres_from_the_fermi_level_eV": {"Rh55": -1.95, "Rh56": -1.95}, "cell's_moment_by_method_muB": {"r²SCAN+rVV10": 0.5, "rev-vdW-DF2": 0.0, "RPBE": 0.0}, "dipole_e_Å": 0.01}, {"state": "the arriving gas", "is": "a molecule of N₂H₄", "lengths_Å": {"N65–N66": 1.43}, "stiff_vibrations_per_cm": [1305, 1338, 1673, 1686, 3441, 3453, 3547, 3556], "bonded_neighbours_Å": {"N65": "H68 1.01, H67 1.02, N66 1.43", "N66": "H69 1.01, H70 1.02, N65 1.43"}, "bader_charges_e": {"N65": -0.69, "N66": -0.69}, "homo_lumo_gap_eV": {"r²SCAN+rVV10": 5.77}}, {"state": "the path's start", "is": "a minimum", "energy_eV": -1.72, "lengths_Å": {"N65–N66": 1.47, "N65–Rh55": 2.12, "N66–Rh56": 2.12}, "stiff_vibrations_per_cm": [1385, 1576, 1594, 3397, 3408, 3496, 3508], "bonded_neighbours_Å": {"Rh55": "N65 2.12, 9 Rh at 2.66 to 2.72", "Rh56": "N66 2.12, 9 Rh at 2.66 to 2.72", "N65": "H67 1.02, H68 1.02, N66 1.47, Rh55 2.12", "N66": "H69 1.02, H70 1.02, N65 1.47, Rh56 2.12"}, "bader_charges_e": {"Rh55": 0.09, "Rh56": 0.09, "N65": -0.7, "N66": -0.7, "sum over the atoms from the gas": 0.26}, "moments_muB": {"cell": 1.18, "Rh55": -0.13, "Rh56": -0.13, "N65": 0.0, "N66": 0.0}, "work_function_eV": 3.66, "dipole_e_Å": 0.87}, {"state": "the saddle", "is": "a saddle", "energy_eV": -1.23, "lengths_Å": {"N65–N66": 2.05, "N65–Rh55": 1.96, "N66–Rh56": 1.96}, "imaginary_wavenumber_per_cm": 274, "stiff_vibrations_per_cm": [1476, 1495, 3433, 3437, 3556, 3557], "bonded_neighbours_Å": {"Rh55": "N65 1.96, 9 Rh at 2.65 to 2.75", "Rh56": "N66 1.96, 9 Rh at 2.65 to 2.75", "N65": "H67 1.02, H68 1.02, Rh55 1.96", "N66": "H69 1.02, H70 1.02, Rh56 1.96"}, "bader_charges_e": {"Rh55": 0.2, "Rh56": 0.2, "N65": -0.85, "N66": -0.85, "sum over the atoms from the gas": -0.12}, "moments_muB": {"cell": 1.32, "Rh55": -0.1, "Rh56": -0.1, "N65": 0.03, "N66": 0.03}, "work_function_eV": 4.03, "dipole_e_Å": 0.66}, {"state": "the path's end", "is": "a minimum", "energy_eV": -3.1, "lengths_Å": {"N65–N66": 5.36, "N65–Rh55": 2.06, "N66–Rh56": 2.06}, "stiff_vibrations_per_cm": [1530, 1532, 3428, 3429, 3520, 3520], "bonded_neighbours_Å": {"Rh55": "N65 2.06, 9 Rh at 2.67 to 2.74", "Rh56": "N66 2.06, 9 Rh at 2.67 to 2.74", "N65": "H67 1.02, H68 1.02, Rh55 2.06, Rh54 2.06", "N66": "H69 1.02, H70 1.02, Rh56 2.06, Rh53 2.06"}, "bader_charges_e": {"Rh55": 0.13, "Rh56": 0.14, "N65": -1.04, "N66": -1.04, "sum over the atoms from the gas": -0.55}, "moments_muB": {"cell": 1.76, "Rh55": -0.15, "Rh56": -0.15, "N65": 0.0, "N66": 0.0}, "work_function_eV": 4.3, "dipole_e_Å": 0.52, "other_bonds_since_the_reactants": "Rh53–N66 and Rh54–N65 formed"}]}, "structures": {"about": "Positions in Å of the reacting groups and the atoms that hold them, with the vacuum along +z. The slab is periodic in its plane, so two bonded atoms may be printed a cell apart. The minima and saddles are r²SCAN+rVV10's.", "the path's start": "Rh53 2.68 6.19 12.50; Rh54 6.70 -0.78 12.50; Rh55 5.35 1.55 12.58; Rh56 4.02 3.86 12.58; N65 5.07 2.08 14.62; N66 4.33 3.35 14.62; H67 5.96 2.20 15.09; H68 4.52 1.37 15.10; H69 4.89 4.06 15.09; H70 3.44 3.23 15.10", "the saddle": "Rh53 2.68 6.20 12.50; Rh54 6.70 -0.78 12.50; Rh55 5.35 1.56 12.63; Rh56 4.02 3.85 12.63; N65 5.21 1.83 14.57; N66 4.19 3.60 14.57; H67 6.04 2.09 15.10; H68 4.59 1.25 15.12; H69 4.83 4.19 15.10; H70 3.37 3.35 15.12", "the path's end": "Rh53 2.68 6.18 12.61; Rh54 6.69 -0.77 12.61; Rh55 5.36 1.54 12.61; Rh56 4.01 3.87 12.61; N65 6.07 0.41 14.18; N66 3.39 5.05 14.18; H67 6.79 0.83 14.76; H68 5.36 0.00 14.77; H69 4.11 5.46 14.76; H70 2.68 4.64 14.77"}, "notes_on_the_results": {"doubts": ["In r²SCAN+rVV10 this slab is slightly lower with weak magnetic moments, which are probably an artefact of the functional."]}, "run_times": ["search for the step's paths with the learned potential PET-MAD and D3(BJ) (70 atoms): 2,070 s on 16 vCPUs (AMD EPYC).", "first guesses at the step's saddles with the learned potential PET-MAD and D3(BJ) (70 atoms): 311 s on 16 vCPUs (AMD EPYC).", "searches for saddles and their ends with a learned potential, and not DFT, 3 runs (70 atoms): 30 to 126 s each on one shared H100.", "turning groups about their bonds, with no energies: 2 s on 4 vCPUs (AMD EPYC).", "relaxations with a learned potential, and not DFT, 2 runs (70 atoms): 17 to 39 s each on one shared H100.", "checks of the proposed structures with the learned potential PET-MAD and D3(BJ), 2 runs (70 atoms): 21 to 63 s each on 8 vCPUs (AMD EPYC).", "r²SCAN+rVV10 relaxation in our DFT code, with the learned potential PET-MAD choosing the steps, 10 runs (64 to 70 atoms): 109 to 1,544 s each on 16 vCPUs (AMD EPYC, AMD EPYC 9755, Intel Xeon).", "r²SCAN+rVV10 single point in our DFT code, with a search for lower electronic states, 13 runs (64 to 70 atoms): 333 to 1,765 s each on 16 vCPUs (AMD EPYC, Intel Xeon, Intel Xeon 6975P-C).", "r²SCAN+rVV10 relaxation of a molecule in our DFT code, with the learned potential PET-MAD choosing the steps (6 atoms): 12 s on 8 vCPUs (AMD EPYC).", "r²SCAN+rVV10 single point of a molecule in our DFT code, with a search for lower electronic states (6 atoms): 12 s on 8 vCPUs (AMD EPYC).", "r²SCAN+rVV10 search for saddles and their ends in our DFT code, with the learned potential PET-MAD choosing the steps (70 atoms): 11,123 s on 16 vCPUs (Intel Xeon).", "search for the lowest product with the learned potential PET-MAD and D3(BJ) (70 atoms): 274 s on 16 vCPUs (AMD EPYC).", "rev-vdW-DF2 single point of a molecule in our DFT code, with a search for lower electronic states (6 atoms): 9 s on 8 vCPUs (AMD EPYC).", "RPBE single point of a molecule in our DFT code, with a search for lower electronic states (6 atoms): 5 s on 8 vCPUs (AMD EPYC).", "rev-vdW-DF2 single point in our DFT code, with a search for lower electronic states (64 atoms): 227 s on 16 vCPUs (Intel Xeon).", "RPBE single point in our DFT code, with a search for lower electronic states (64 atoms): 138 s on 16 vCPUs (AMD EPYC).", "rev-vdW-DF2 single points on 3 structures in our DFT code, with a search for lower electronic states (70 atoms): 916 s on 16 vCPUs (Intel Xeon).", "RPBE single points on 3 structures in our DFT code, with a search for lower electronic states (70 atoms): 738 s on 16 vCPUs (Intel Xeon).", "r²SCAN+rVV10 force constants by finite differences in our DFT code, 4 runs (64 to 70 atoms): 807 to 2,623 s each on 16 vCPUs (AMD EPYC, Intel Xeon).", "r²SCAN+rVV10 force constants by finite differences in our DFT code (6 atoms): 61 s on 8 vCPUs (AMD EPYC)."]}